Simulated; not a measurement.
{"material": "amorphous Ta₅₁Ti₂₈Al₁₆Nb₅ oxide", "family": "optical oxide films and glasses", "design": {"base": "Ta", "second": "Al", "second_percent": 16, "third": "Ti", "third_percent": 28, "fourth": "Nb", "fourth_percent": 5}, "nominal_atomic_percent": {"Al": 5.0, "Nb": 1.56, "O": 68.75, "Ta": 15.94, "Ti": 8.75}, "method": "One cell of this glass, which learned potentials quenched from the melt and DFT then relaxed. One cell's values scatter about the glass's. Springs kept the hot anions from pairing. So fast a quench leaves more disorder than a real glass has, and the composition may really crystallise or unmix. VASP then calculated the cells in r²SCAN+rVV10 at one k-point, without spin. A cell counts as relaxed if no force is over 0.15 eV/Å. A learned potential proposes how the ions follow a strain or a field, and directions in which it slides are pinned. That can leave one cell's modulus a fifth too high. The moduli are Voigt's averages, an upper bound. Neighbours are counted within 1.32 times the cation's usual distance to its three nearest anions, and their means are over the cations. The mean bond length averages each kind of bond's median. The formation energy is from the elements' crystals and molecules, whose runs had their own cutoff and k-meshes, with no correction. The electrons' responses are plain r²SCAN's. The spectrum is of independent electrons on a finer mesh, with the empty bands raised by HSE06's shift. Tauc's line is fitted where α is 30,000 to 200,000 per cm, and no gap is given where it ends well below the cells' lowest transitions. The index is at 633 nm, from ε∞ in a finite field, with that spectrum's dispersion.", "check_against_measurements": {"summary": "Against measurements on dense films and bulk glasses of oxides and oxynitrides, this method's mean error, and its root-mean-square error in a change, were: density 1% low and 5% (45 cases); Young's modulus 18% low and 21% (29 cases); index 1% high and 3% (34 cases); dielectric constant κ 3% low and 37% (76 cases); Tauc gap 13% low and 23% (31 cases, and 1 with no value). Over amorphous materials of all sorts, they were 1% high and 2% for 50 bond lengths, and 1% high and 13% for 53 coordination numbers. No formation energy or thermal conductivity was compared.", "properties": {"density": {"bar": "met", "least_change_taken_as_resolved": "12%"}, "Young's modulus": {"bar": "missed, with an error in a change of 21% (23% among films), against a bar of 11% and 64% for predicting no change", "least_change_taken_as_resolved": "26%"}, "refractive index": {"bar": "missed, with an error in a change of 4.1% among films, against a bar of 3.5% and 19% for predicting no change", "least_change_taken_as_resolved": "7%"}, "dielectric constant κ": {"bar": "missed, with an error in a change of 37% (45% among films), against a bar of 15% and 90% for predicting no change", "least_change_taken_as_resolved": "57%"}, "Tauc gap": {"bar": "missed, with an error in a change of 23%, against a bar of 9% and 39% for predicting no change", "least_change_taken_as_resolved": "26%"}, "mean bond length": {"bar": "missed, with an error in a change of 2.7% among films, against a bar of 2% and 22% for predicting no change", "least_change_taken_as_resolved": "4%"}, "mean coordination number": {"bar": "missed, with an error in a change of 13% (15% among films), against a bar of 10% and 69% for predicting no change", "least_change_taken_as_resolved": "17%"}}}, "atoms_in_the_cell": {"Al": 5, "Nb": 1, "O": 68, "Ta": 16, "Ti": 9}, "density_g_per_cm3": 6.39, "youngs_modulus_gpa": 112.609, "mean_coordination": 5.387, "mean_bond_length_angstrom": 1.937, "formation_energy_ev_per_atom": -3.108, "bulk_modulus_gpa": 105.449, "shear_modulus_gpa": 42.59, "failures": [], "structure_from_the_learned_potential": {"cubic_cell_side_angstrom": 10.662, "positions_angstrom": {"Al": [[4.693, 9.551, 3.498], [9.44, 3.877, 2.351], [1.408, 5.111, 3.601], [6.121, 0.306, 5.831], [0.857, 7.787, 8.541]], "Nb": [[3.905, 2.53, 7.742]], "O": [[1.452, 0.857, 8.445], [6.952, 6.282, 4.201], [3.671, 1.918, 4.118], [7.534, 1.822, 9.3], [0.044, 1.33, 10.47], [6.925, 5.48, 8.086], [0.644, 7.8, 2.722], [7.465, 7.799, 6.875], [3.55, 8.275, 3.094], [2.679, 7.837, 0.872], [5.858, 1.987, 0.726], [0.006, 3.436, 6.198], [2.712, 10.339, 0.155], [0.083, 1.287, 4.966], [3.921, 4.086, 5.66], [6.357, 9.012, 3.375], [6.461, 4.079, 5.716], [10.408, 7.445, 7.215], [4.371, 4.124, 8.522], [9.902, 10.482, 7.078], [6.375, 4.559, 0.105], [8.584, 8.128, 2.022], [0.362, 9.895, 1.161], [1.275, 5.69, 5.258], [8.242, 9.509, 8.788], [4.042, 1.407, 9.146], [4.623, 10.632, 2.122], [9.862, 6.927, 0.305], [5.084, 6.491, 6.187], [3.258, 5.802, 3.804], [7.173, 7.647, 10.012], [5.658, 3.982, 3.119], [4.592, 6.62, 9.391], [4.664, 9.073, 7.738], [3.127, 2.163, 1.101], [4.67, 10.021, 5.243], [8.243, 1.795, 6.437], [9.314, 8.22, 4.762], [0.456, 1.492, 2.522], [8.821, 0.189, 3.172], [1.671, 6.642, 9.543], [10.337, 5.219, 3.193], [2.786, 7.917, 5.788], [0.138, 3.72, 1.009], [8.617, 2.398, 1.372], [2.472, 5.621, 7.427], [1.808, 5.572, 1.919], [8.849, 3.026, 3.824], [2.122, 0.326, 5.929], [2.168, 2.669, 7.026], [10.602, 4.893, 8.433], [9.961, 2.169, 8.266], [6.53, 1.493, 4.457], [1.987, 9.106, 8.183], [2.171, 10.409, 3.245], [8.296, 5.234, 1.94], [7.755, 10.073, 5.387], [8.875, 5.534, 6.012], [1.832, 3.806, 9.856], [6.583, 0.054, 7.548], [3.592, 4.965, 0.565], [8.781, 4.006, 10.038], [1.822, 3.397, 3.208], [8.486, 10.259, 0.585], [10.554, 8.909, 9.56], [5.421, 6.582, 1.756], [5.065, 1.787, 6.44], [5.578, 10.083, 10.142]], "Ta": [[10.591, 5.224, 6.573], [4.481, 0.761, 0.479], [5.192, 2.963, 4.643], [10.441, 3.442, 9.659], [1.154, 10.423, 9.865], [3.547, 6.642, 2.02], [3.079, 5.472, 9.323], [8.8, 8.543, 10.557], [9.734, 0.793, 1.495], [3.372, 5.919, 5.776], [9.018, 8.755, 6.512], [2.146, 3.731, 1.171], [6.948, 5.819, 6.148], [3.181, 9.457, 6.634], [0.553, 1.582, 6.845], [1.805, 1.389, 3.953]], "Ti": [[6.221, 9.276, 8.727], [6.294, 5.963, 9.653], [8.3, 0.843, 7.992], [6.624, 5.489, 2.64], [8.049, 9.169, 3.64], [9.866, 6.758, 2.096], [1.798, 8.988, 2.042], [8.523, 1.543, 4.636], [7.286, 2.924, 0.049]]}}, "structure_relaxed_by_dft": {"cubic_cell_side_angstrom": 10.645, "positions_angstrom": {"Al": [[4.696, 9.525, 3.488], [9.41, 3.88, 2.347], [1.404, 5.116, 3.593], [6.119, 0.306, 5.817], [0.86, 7.788, 8.534]], "Nb": [[3.866, 2.519, 7.702]], "O": [[1.462, 0.9, 8.418], [6.947, 6.3, 4.208], [3.677, 1.924, 4.091], [7.523, 1.815, 9.296], [0.05, 1.356, 10.452], [6.901, 5.467, 8.09], [0.662, 7.807, 2.718], [7.444, 7.789, 6.889], [3.551, 8.253, 3.086], [2.679, 7.821, 0.858], [5.861, 1.979, 0.735], [10.603, 3.429, 6.178], [2.708, 10.315, 0.152], [0.052, 1.256, 4.957], [3.92, 4.066, 5.669], [6.356, 8.98, 3.372], [6.462, 4.07, 5.718], [10.402, 7.426, 7.21], [4.328, 4.11, 8.499], [9.898, 10.453, 7.085], [6.334, 4.536, 0.11], [8.601, 8.134, 2.006], [0.367, 9.89, 1.139], [1.28, 5.671, 5.25], [8.232, 9.496, 8.759], [4.04, 1.409, 9.125], [4.629, 10.592, 2.106], [9.854, 6.913, 0.302], [5.068, 6.471, 6.196], [3.266, 5.783, 3.793], [7.158, 7.646, 9.998], [5.67, 3.986, 3.112], [4.586, 6.603, 9.388], [4.642, 9.054, 7.719], [3.125, 2.142, 1.09], [4.666, 10.003, 5.227], [8.24, 1.775, 6.427], [9.31, 8.202, 4.76], [0.478, 1.482, 2.526], [8.816, 0.183, 3.161], [1.671, 6.644, 9.53], [10.31, 5.223, 3.2], [2.778, 7.899, 5.771], [0.127, 3.723, 1.026], [8.601, 2.401, 1.377], [2.432, 5.603, 7.423], [1.785, 5.582, 1.913], [8.849, 3.023, 3.82], [2.119, 0.345, 5.895], [2.137, 2.684, 6.961], [10.579, 4.873, 8.422], [9.921, 2.17, 8.259], [6.531, 1.479, 4.444], [1.97, 9.119, 8.169], [2.204, 10.388, 3.235], [8.271, 5.23, 1.923], [7.752, 10.05, 5.386], [8.858, 5.547, 6.019], [1.822, 3.808, 9.849], [6.568, 0.045, 7.532], [3.583, 4.951, 0.585], [8.754, 4.023, 10.029], [1.816, 3.401, 3.214], [8.481, 10.256, 0.567], [10.534, 8.906, 9.542], [5.427, 6.575, 1.73], [5.056, 1.775, 6.428], [5.571, 10.054, 10.114]], "Ta": [[10.573, 5.226, 6.572], [4.482, 0.757, 0.469], [5.211, 2.955, 4.637], [10.416, 3.426, 9.662], [1.155, 10.419, 9.824], [3.549, 6.62, 2.015], [3.068, 5.452, 9.321], [8.785, 8.524, 10.545], [9.728, 0.79, 1.494], [3.348, 5.894, 5.777], [9.011, 8.737, 6.517], [2.136, 3.712, 1.195], [6.923, 5.824, 6.153], [3.176, 9.447, 6.606], [0.515, 1.602, 6.828], [1.82, 1.375, 3.961]], "Ti": [[6.208, 9.24, 8.701], [6.286, 5.954, 9.663], [8.277, 0.829, 7.999], [6.618, 5.501, 2.646], [8.049, 9.149, 3.646], [9.885, 6.755, 2.098], [1.824, 8.987, 2.011], [8.546, 1.532, 4.633], [7.278, 2.929, 0.06]]}}, "run_times": ["melt and quench on the learned potential PET-MAD-S 1.6 (with VASP's single points, to correct its pressure), 6 runs (96 to 100 atoms): 4,175 to 8,660 s each on 4 vCPUs (AMD EPYC, Intel Xeon).", "r²SCAN+rVV10 relaxation in VASP, 6 runs (96 to 100 atoms): 263 to 3,055 s each on 16 vCPUs (AMD EPYC, Intel Xeon).", "r²SCAN response to a field in VASP, 4 runs (96 to 99 atoms): 1,265 to 3,297 s each on 16 vCPUs (AMD EPYC).", "r²SCAN+rVV10 force constants in VASP, 4 runs (96 to 99 atoms): 467 to 2,659 s each on 16 vCPUs (AMD EPYC, Intel Xeon).", "r²SCAN+rVV10 elastic constants in VASP, 6 runs (96 to 100 atoms): 1,134 to 1,541 s each on 16 vCPUs (AMD EPYC, Intel Xeon).", "HSE06 levels in VASP, 4 runs (96 to 99 atoms): 194 to 365 s each on 16 vCPUs (AMD EPYC).", "r²SCAN optical spectrum in VASP, 4 runs (96 to 99 atoms): 486 to 963 s each on 16 vCPUs (AMD EPYC, Intel Xeon).", "r²SCAN response to a field in VASP (again, by damped steps, as the Born charges had missed their sum rule) (99 atoms): 2,864 s on 16 vCPUs (AMD EPYC)."]}